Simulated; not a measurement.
{"formula": "In2SnS5", "space_group": "P1", "property": "spin–orbit splittings at the band edges", "method": {"name": "r²SCAN with spin–orbit coupling", "program": "dft", "known_error": "In our tests on 11 semiconductors with no atom heavier than tellurium, r²SCAN's split-off energies were typically 5% under the measured ones (in Carrier and Wei, arXiv:cond-mat/0403409), while its gaps are usually too narrow, and its spin splittings have had only one test against measurement (Sakano et al., arXiv:1205.3005)."}, "notes": ["The bands, and so the gap, were made self-consistent with spin–orbit coupling, with no atom moved.", "Coordinates of k are in the reciprocal axes of the conventional cell.", "The remaining notes are on the crystal's structure and ground state.", "The gap in r²SCAN+rVV10 is typically 20 to 30% too narrow, by our tests."], "structure": {"cell": {"a": 6.319, "b": 6.282, "c": 6.729, "alpha": 70.13, "beta": 69.74, "gamma": 69.84}, "sites": [["In", "1a", 0, 0, 0], ["In", "1a", 0.4463, 0.387, 0.8281], ["Sn", "1a", 0.0174, 0.5858, 0.5673], ["S", "1a", 0.0211, 0.6261, 0.9201], ["S", "1a", 0.2252, 0.8394, 0.2766], ["S", "1a", 0.2776, 0.1841, 0.6618], ["S", "1a", 0.6063, 0.2129, 0.1341], ["S", "1a", 0.6743, 0.6027, 0.4927]], "relaxed_in": "r²SCAN+rVV10", "starting_structure": "a calculated one from the Alexandria database"}, "values": {"r²SCAN_gap_without_the_coupling_eV": 1.81, "r²SCAN_gap_with_the_coupling_eV": 1.81, "valence_top_at": "near k = (0.04, 0, 0.04)", "conduction_bottom_at": "Γ", "valence_spin_splitting_meV": 5, "valence_spin_splitting_coefficient_α_eV_Å": 0.05, "conduction_spin_splitting_meV": 0, "conduction_spin_splitting_coefficient_α_eV_Å": "under 0.05"}, "ground_state": {"method": "r²SCAN+rVV10", "program": "dft", "energy_above_hull_meV_per_atom": 169, "magnetic_order": "none"}, "notes_on_the_results": {"notes": ["Without the coupling, neither edge is a threefold level that lies clear of the other bands, so no split-off energy is given.", "Spins at the valence edge: the band's two branches lie 4.8 meV apart. The edge lies 0.054 Å⁻¹ from Γ, where time reversal makes them meet, and 1.2 meV higher than the band there. Near Γ they part by 2αk, with a linear coefficient α of 0.05 eV Å along [2 0 3], under 0.05 roughly along [3 2 −3], and next to nothing at right angles to both. The spins mix Rashba's pattern with Dresselhaus's. Their component along any one axis makes up at most 87% of their squared length, with each direction of k weighted by its splitting squared. Rashba's pattern makes up 38% of the spins' squared length, with the same weights.", "Spins at the conduction edge: the band's two branches lie within 1 meV of each other. Near Γ they have no splitting that is linear in k, or one with a coefficient under 0.05 eV Å. The fit gives about 0.021, which is too small to be resolved here."]}, "run_times": {"this_property": ["r²SCAN single point (8 atoms, 48 k-points): 15 s on 4 vCPUs (Intel Xeon).", "r²SCAN single point (8 atoms, 175 k-points): 6 s on 16 vCPUs (AMD EPYC).", "r²SCAN single point with band energies (8 atoms, 48 k-points, bands at 160 k-points): 7 s on 16 vCPUs (AMD EPYC).", "r²SCAN single point with band energies (8 atoms, 48 k-points, bands at 7 k-points): 13 s on 4 vCPUs (Intel Xeon).", "r²SCAN+SOC single point with band energies (8 atoms, 48 k-points, with a search for the band edges over many further k-points): 19 s on 16 vCPUs (AMD EPYC).", "Together these used 10 vCPU-minutes."]}}